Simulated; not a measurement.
{"formula": "BaCePd2As2", "space_group": "P-3m1", "property": "magnetic ground state among collinear orders", "method": {"name": "r²SCAN", "program": "dft", "known_error": "On compounds of Ce, Yb and the actinides in our tests, it told rightly whether a magnet has a net moment or is an antiferromagnet in 29 of 41, and gave moments to 30 of 43 that have no magnetic order. Its competing phases and elements may have used any of our builds. Put on one zero, their energies agreed within 0.13 meV per atom in nine of ten, but about one magnetic run in fifty ended in another state."}, "notes": ["The moments are spins alone, and a site's is that within a sphere whose radius is about 0.4 of its atom's shortest bond.", "r²SCAN leaves the 4f electron of trivalent Ce at the Fermi level, which can make an insulator a metal. A partly filled 4f shell has several states in r²SCAN, and a calculation can end in one that is up to 0.1 eV per atom above the lowest.", "r²SCAN can give a metal moments that are too large, or that the real one lacks, and can choose the wrong order.", "The moment on Ce is the spin alone, without the orbital moment, which opposes the spin and is usually larger."], "caution": "Some of these results are doubtful; see the notes after them.", "structure": {"cell": {"a": 4.38, "c": 8.571}, "sites": [["Ba", "1a", 0, 0, 0], ["Ce", "1b", 0, 0, 0.5], ["Pd", "2d", "1/3", "2/3", 0.2738], ["As", "2d", "1/3", "2/3", 0.7212]], "relaxed_in": "r²SCAN", "starting_structure": "a calculated one from the Alexandria database"}, "values": {"magnetic_order": "antiferromagnetic", "kind_of_order_is_decided_in_this_method": false, "net_moment_μB_per_formula_unit": 0.0, "site_moments_μB": {"Ce": [0.82, -0.82]}, "list_of_orders": [{"order": "spins opposed in 2/3 of the Ce–Ce pairs at 4.38 Å and none at 8.56 Å", "energy_meV_per_magnetic_atom": -0.5}, {"order": "the ground state's order (spins opposed in 2/3 of the Ce–Ce pairs at 4.38 Å and all at 8.56 Å)", "energy_meV_per_magnetic_atom": -0.4}, {"order": "parallel spins", "energy_meV_per_magnetic_atom": 0}, {"order": "spins opposed in none of the Ce–Ce pairs at 4.38 Å and all at 8.56 Å", "energy_meV_per_magnetic_atom": 1.4}]}, "ground_state": {"method": "r²SCAN", "program": "dft", "energy_above_hull_meV_per_atom": 0}, "notes_on_the_results": {"notes": ["By their coarse meshes of k-points, the list's energies can be several meV off.", "The magnetic order is undecided, since the lowest states are too close to rank with confidence. One of them has a net moment of 0.7 μB per formula unit, and the values are for another. Spins are opposed in 2/3 of the Ce–Ce pairs at 4.38 Å. The spins form alternating (011) layers, 3.5 Å apart.", "This is the lowest state found from six collinear starts. The list's distances and energies, per Ce, are from rougher runs with fewer k-points, on the structure relaxed from parallel spins. With the two compared states relaxed and with the full k-points, this state lies 1.7 meV per Ce below parallel spins. The order that is lowest in the list has no final run to set against this one, so the pattern of the opposed spins is in doubt. The list leaves out further states, from +6.8 up.", "In its magnetic order, a distortion strains the crystal by up to 0.4%, which is averaged out in the structure that is given."]}}